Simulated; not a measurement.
{"formula": "LiCa3OsO6", "space_group": "R-3c", "property": "a calculation that gave no result", "of": {"calculation": "magnetocrystalline anisotropy", "settings": {"functional": "r2SCAN", "self-consistent": false}}, "method": {"name": "magnetocrystalline anisotropy, for the crystal as relaxed in r²SCAN", "program": "dft"}, "notes": ["The remaining notes are on the crystal's structure and ground state.", "With spin–orbit coupling a gap in r²SCAN is usually too narrow, so it needn't be nearer the real one than the gap without.", "The magnetic orders were compared without spin–orbit coupling, which is strong on Os, and can change which is lowest.", "r²SCAN can choose the wrong magnetic order, or give one to a crystal that really has none."], "caution": "The crystal's structure or ground state is in some doubt; see the notes after the results.", "structure": {"cell": {"a": 9.254, "c": 10.747}, "sites": [["Li", "6a", 0, 0, 0.25], ["Ca", "18e", 0.3542, 0, 0.25], ["Os", "6b", 0, 0, 0], ["O", "36f", 0.0288, 0.1847, 0.3936]], "relaxed_in": "r²SCAN", "starting_structure": "a measured one from the Crystallography Open Database"}, "ground_state": {"method": "r²SCAN", "program": "dft", "energy_above_hull_meV_per_atom": 0, "magnetic_order": "antiferromagnetic"}, "notes_on_the_results": {"notes": ["The anisotropy is not settled, since the spins' response to spin–orbit coupling could not be solved in second variation. Self-consistent runs, which don't need that response, weren't made.", "The remaining notes are on the crystal's structure and ground state.", "Without a U, the gap in r²SCAN of a compound with moments on an open d shell can be several times too narrow."]}, "run_times": {"this_calculation": ["r²SCAN single point with force-theorem magnetic anisotropy, stopped by an error (22 atoms, 54 k-points, spin-polarised): 14 s on 16 vCPUs (AMD EPYC).", "r²SCAN single point (22 atoms, 54 k-points, spin-polarised): 44 s on 4 vCPUs (Intel Xeon Platinum 8259CL).", "pymatgen, Ewald sums of magnetic dipoles: 1 s on 4 vCPUs (Intel Xeon).", "Together these used 6.7 vCPU-minutes."]}}